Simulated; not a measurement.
{"material": "amorphous In₅₃Zn₂₈Ga₁₉ oxide", "family": "amorphous oxide semiconductors", "design": {"base": "In", "second": "Zn", "second_percent": 28, "third": "Ga", "third_percent": 19, "fourth": null, "fourth_percent": 0}, "nominal_atomic_percent": {"Ga": 8.05, "In": 22.46, "O": 57.63, "Zn": 11.86}, "method": "One cell of this glass, which learned potentials quenched from the melt and DFT then relaxed. One cell's values scatter about the glass's. Springs kept the hot anions from pairing. So fast a quench leaves more disorder than a real glass has, and the composition may really crystallise or unmix. VASP then calculated the cells in r²SCAN+rVV10 at one k-point, without spin. A cell counts as relaxed if no force is over 0.15 eV/Å. A learned potential proposes how the ions follow a strain or a field, and directions in which it slides are pinned. That can leave one cell's modulus a fifth too high. The moduli are Voigt's averages, an upper bound. Neighbours are counted within 1.32 times the cation's usual distance to its three nearest anions, and their means are over the cations. The mean bond length averages each kind of bond's median. The formation energy is from the elements' crystals and molecules, whose runs had their own cutoff and k-meshes, with no correction. The electrons' responses are plain r²SCAN's. ε∞ is from our DFT code, by perturbation theory on a 3×3×3 mesh, with the cells as VASP had relaxed them. The ions' part of κ is VASP's, with Born charges from a finite field at one k-point. The spectrum is VASP's, of independent electrons on a 3×3×3 mesh, with the empty bands raised by HSE06's shift. Tauc's line is fitted where α is 30,000 to 200,000 per cm, and no gap is given where it ends well below the cells' lowest transitions. The index is at 633 nm, from our DFT code's ε∞, with that spectrum's dispersion.", "check_against_measurements": {"summary": "Against measurements on dense films and bulk glasses of oxides and oxynitrides, this method's mean error, and its root-mean-square error in a change, were: density 1% low and 5% (45 cases); Young's modulus 18% low and 21% (29 cases); index 1% high and 3% (34 cases); dielectric constant κ 3% low and 37% (76 cases); Tauc gap 13% low and 23% (31 cases, and 1 with no value). Over amorphous materials of all sorts, they were 1% high and 2% for 50 bond lengths, and 1% high and 13% for 53 coordination numbers. No formation energy or thermal conductivity was compared. Those cases had ε∞ from VASP's finite field at one k-point, so the index and κ with our DFT code's ε∞ haven't been compared with measurements.", "properties": {"density": {"bar": "met", "least_change_taken_as_resolved": "12%"}, "Young's modulus": {"bar": "missed, with an error in a change of 21% (23% among films), against a bar of 11% and 64% for predicting no change", "least_change_taken_as_resolved": "26%"}, "refractive index": {"bar": "missed, with an error in a change of 4.1% among films, against a bar of 3.5% and 19% for predicting no change", "least_change_taken_as_resolved": "7%"}, "dielectric constant κ": {"bar": "missed, with an error in a change of 37% (45% among films), against a bar of 15% and 90% for predicting no change", "least_change_taken_as_resolved": "57%"}, "mean bond length": {"bar": "missed, with an error in a change of 2.7% among films, against a bar of 2% and 22% for predicting no change", "least_change_taken_as_resolved": "4%"}, "mean coordination number": {"bar": "missed, with an error in a change of 13% (15% among films), against a bar of 10% and 69% for predicting no change", "least_change_taken_as_resolved": "17%"}}}, "atoms_in_the_cell": {"Ga": 8, "In": 22, "O": 57, "Zn": 12}, "density_g_per_cm3": 6.315, "youngs_modulus_gpa": 110.988, "mean_coordination": 5.0, "mean_bond_length_angstrom": 2.065, "formation_energy_ev_per_atom": -1.765, "static_dielectric_constant": 16.21, "refractive_index": 2.156, "bulk_modulus_gpa": 113.118, "shear_modulus_gpa": 41.523, "electronic_dielectric_constant": 4.358, "hse06_gap_between_levels_at_gamma_ev": 2.214, "failures": [], "structure_from_the_learned_potential": {"cubic_cell_side_angstrom": 10.82, "positions_angstrom": {"Ga": [[7.425, 2.695, 2.451], [5.708, 9.331, 9.345], [0.684, 3.627, 0.205], [7.217, 0.434, 0.12], [5.25, 8.315, 4.262], [9.056, 1.966, 4.977], [8.681, 2.598, 9.925], [2.843, 5.784, 9.671]], "In": [[8.134, 5.325, 0.158], [4.863, 10.224, 6.471], [10.518, 9.768, 6.4], [3.048, 4.526, 5.068], [2.272, 8.659, 8.37], [3.947, 2.958, 7.53], [1.967, 10.177, 4.195], [5.213, 6.232, 7.921], [1.536, 8.614, 0.71], [5.286, 6.823, 0.95], [7.951, 6.054, 3.433], [7.899, 0.652, 7.466], [4.828, 10.176, 1.799], [10.733, 6.695, 5.906], [8.741, 8.572, 0.777], [5.357, 3.296, 10.467], [7.78, 10.079, 3.784], [2.259, 1.963, 2.156], [3.217, 0.538, 9.983], [8.248, 4.597, 7.363], [10.67, 0.44, 9.701], [8.433, 8.307, 8.404]], "O": [[6.954, 10.319, 1.807], [1.319, 1.867, 0.098], [3.41, 5.98, 0.591], [4.392, 1.958, 9.192], [0.564, 8.685, 4.821], [1.821, 6.12, 5.306], [1.251, 7.345, 2.223], [7.577, 9.392, 10.088], [9.152, 1.016, 0.311], [7.561, 5.226, 5.383], [7.624, 6.912, 1.455], [7.859, 2.629, 6.331], [7.359, 1.405, 9.256], [7.254, 6.49, 7.832], [7.535, 4.083, 9.32], [2.033, 3.362, 6.819], [9.994, 6.136, 3.944], [5.401, 7.553, 9.788], [6.629, 9.706, 7.641], [5.343, 10.688, 10.598], [4.79, 1.468, 6.228], [7.135, 7.875, 4.069], [4.337, 4.658, 9.085], [0.514, 7.99, 7.527], [9.005, 8.02, 6.364], [10.063, 2.28, 8.617], [5.859, 10.122, 4.576], [9.227, 7.018, 9.991], [8.466, 4.236, 2.533], [4.817, 4.435, 6.317], [1.114, 4.061, 1.99], [8.456, 1.415, 3.303], [2.966, 10.033, 0.736], [4.737, 8.175, 2.473], [1.256, 0.302, 5.939], [9.504, 10.219, 8.194], [8.85, 0.176, 5.58], [4.071, 9.731, 8.361], [5.933, 2.908, 3.605], [0.839, 0.604, 2.897], [3.614, 0.386, 3.134], [3.497, 9.087, 5.187], [6.895, 2.264, 0.766], [1.634, 7.347, 9.909], [5.19, 7.349, 5.915], [6.064, 4.856, 0.947], [9.678, 3.89, 0.079], [1.612, 10.552, 8.952], [1.289, 4.682, 9.594], [3.194, 6.755, 7.906], [10.225, 5.262, 7.481], [10.48, 3.061, 4.816], [2.756, 2.667, 4.184], [9.384, 9.297, 2.685], [3.976, 2.701, 1.214], [10.577, 9.593, 0.319], [3.868, 5.38, 3.348]], "Zn": [[1.269, 2.117, 5.428], [10.105, 0.264, 1.881], [4.734, 4.023, 2.376], [10.405, 4.261, 3.245], [7.251, 7.201, 5.94], [0.049, 6.499, 9.037], [0.512, 3.64, 7.985], [6.339, 3.689, 5.339], [3.134, 7.321, 5.904], [4.529, 1.598, 4.318], [10.607, 7.894, 3.264], [2.325, 5.766, 2.207]]}}, "structure_relaxed_by_dft": {"cubic_cell_side_angstrom": 10.792, "positions_angstrom": {"Ga": [[7.415, 2.688, 2.441], [5.693, 9.302, 9.324], [0.684, 3.614, 0.198], [7.198, 0.424, 0.122], [5.228, 8.301, 4.254], [9.037, 1.968, 4.964], [8.644, 2.584, 9.904], [2.843, 5.766, 9.643]], "In": [[8.112, 5.308, 0.17], [4.847, 10.201, 6.466], [10.497, 9.743, 6.39], [3.043, 4.517, 5.051], [2.261, 8.632, 8.347], [3.938, 2.955, 7.507], [1.957, 10.151, 4.178], [5.199, 6.21, 7.887], [1.527, 8.588, 0.718], [5.271, 6.799, 0.955], [7.92, 6.042, 3.43], [7.871, 0.652, 7.438], [4.811, 10.152, 1.794], [10.697, 6.671, 5.893], [8.725, 8.544, 0.781], [5.367, 3.28, 10.416], [7.763, 10.055, 3.787], [2.258, 1.96, 2.148], [3.198, 0.548, 9.965], [8.22, 4.585, 7.347], [10.644, 0.433, 9.677], [8.424, 8.28, 8.387]], "O": [[6.93, 10.3, 1.82], [1.32, 1.848, 0.086], [3.402, 5.95, 0.6], [4.381, 1.943, 9.157], [0.568, 8.668, 4.803], [1.804, 6.097, 5.277], [1.251, 7.314, 2.226], [7.559, 9.362, 10.07], [9.128, 1.012, 0.306], [7.535, 5.224, 5.372], [7.592, 6.903, 1.46], [7.83, 2.625, 6.317], [7.318, 1.394, 9.224], [7.244, 6.477, 7.833], [7.498, 4.076, 9.297], [2.033, 3.367, 6.792], [9.96, 6.118, 3.935], [5.365, 7.524, 9.766], [6.615, 9.674, 7.615], [5.324, 10.667, 10.572], [4.781, 1.471, 6.218], [7.111, 7.867, 4.055], [4.338, 4.64, 9.06], [0.501, 7.964, 7.514], [8.984, 8.003, 6.341], [10.025, 2.266, 8.582], [5.839, 10.123, 4.568], [9.211, 6.986, 9.982], [8.451, 4.236, 2.517], [4.81, 4.442, 6.308], [1.126, 4.038, 1.987], [8.463, 1.406, 3.277], [2.955, 10.005, 0.734], [4.711, 8.155, 2.463], [1.256, 0.306, 5.926], [9.473, 10.194, 8.178], [8.838, 0.172, 5.561], [4.056, 9.697, 8.341], [5.92, 2.89, 3.591], [0.834, 0.612, 2.89], [3.593, 0.382, 3.122], [3.483, 9.071, 5.176], [6.897, 2.268, 0.747], [1.637, 7.329, 9.889], [5.175, 7.341, 5.918], [6.053, 4.836, 0.952], [9.652, 3.885, 0.079], [1.607, 10.531, 8.911], [1.283, 4.669, 9.558], [3.175, 6.726, 7.877], [10.194, 5.246, 7.464], [10.46, 3.075, 4.815], [2.762, 2.667, 4.159], [9.359, 9.28, 2.682], [3.977, 2.669, 1.185], [10.546, 9.562, 0.312], [3.896, 5.383, 3.351]], "Zn": [[1.274, 2.117, 5.41], [10.058, 0.287, 1.898], [4.718, 4.006, 2.355], [10.387, 4.255, 3.231], [7.226, 7.202, 5.935], [0.056, 6.452, 9.031], [0.505, 3.624, 7.949], [6.314, 3.685, 5.321], [3.108, 7.308, 5.885], [4.54, 1.573, 4.301], [10.571, 7.873, 3.252], [2.33, 5.743, 2.221]]}}, "run_times": ["r²SCAN response to a field in our DFT code, 4 runs (97 to 99 atoms): 27 to 30 s each on one H100."]}